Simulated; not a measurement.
{"formula": "Ta3Sn", "space_group": "P4/mmm", "property": "Mössbauer parameters", "of": {"nucleus": "119Sn"}, "method": {"name": "r²SCAN", "program": "dft", "known_error": "In our tests its isomer shifts missed 27 measured ones by 0.12 mm/s on average, and its splittings were typically a quarter off, and too large for tin(II)."}, "notes": ["The parameters are for atoms at rest. Velocities are for the γ ray of 23.87 keV. The splitting has the sign of eQVzz, for the excited level's tabulated quadrupole moment Q of −132 mb (Stone, IAEA, INDC(NDS)-0833, 2021).", "The isomer shift is against CaSnO₃ or SnO₂, from the density at the nucleus by a straight line that is fitted to the measured shifts of 27 sites. How well it ranks similar crystals hasn't been tested.", "Spin–orbit coupling is left out, which can move the gradients at and beside Ta and Sn. In our tests it moved some heavy elements' by next to nothing, and Bi's in Bi₂Se₃ by over half.", "The remaining notes are on the crystal's structure and ground state.", "r²SCAN puts grey tin, the reference for Sn, about 0.1 eV per atom too far below white tin, the metal (against the real difference in Mehl et al., arXiv:2010.07168). So a metal's formation energy can be about 0.1 eV too high for each Sn atom, as our fit to measured intermetallics also finds, with a wide scatter. That changes its energy above the hull only where elemental Sn is a competing phase."], "structure": {"cell": {"a": 4.444, "c": 3.753}, "sites": [["Ta", "1a", 0, 0, 0], ["Ta", "2e", 0, 0.5, 0.5], ["Sn", "1c", 0.5, 0.5, 0]], "relaxed_in": "r²SCAN", "starting_structure": "a calculated one from the Alexandria database"}, "values": {"sites": {"Sn": {"isomer_shift_mm_per_s": 1.28, "quadrupole_splitting_mm_per_s": 0.01, "Vzz_1e21_V_per_m2": -0.165, "asymmetry": 0, "Vzz_axis": "along c"}}}, "ground_state": {"method": "r²SCAN", "program": "dft", "energy_above_hull_meV_per_atom": 59, "magnetic_order": "none"}, "notes_on_the_results": {"notes": ["By Löwdin's projections, Sn's valence shell holds 1.20 s and 3.10 p electrons, of which the p orbital along the axis of Vzz holds 0.99 electrons, and the two across it 1.05 each on average. These counts move charge from anions to cations, so they compare only between sites with like neighbours, and to about 0.03 electron. In our tests an imbalance of under 0.2 electron followed the gradient poorly. In a few test crystals an s electron was worth about +3.6 mm/s of shift, and a p electron −0.4.", "The remaining notes are on the crystal's structure and ground state.", "Another structure of this formula, a measured one (COD 4123983) in space group Pm-3n, lies 59 meV per atom below the crystal."]}, "run_times": {"this_property": ["r²SCAN single point with electric field gradients (4 atoms, 13,608 k-points): 26 s on 16 vCPUs (Intel Xeon).", "r²SCAN single point with electric field gradients (4 atoms, 5,070 k-points): 34 s on 4 vCPUs (Intel Xeon).", "r²SCAN single point (4 atoms, 2,816 k-points): 21 s on 4 vCPUs (Intel Xeon).", "Together these used 11 vCPU-minutes."]}}